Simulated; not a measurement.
{"series": "B on Hf's site in monoclinic HfO2, at each charge, as a scatterer of heat", "what_changes": "the charge", "about": "These values are gathered from the members' own records, and the series may have further members that aren't given here. A pair of members is compared in the methods that have both. The methods disagree on it if two put it in opposite orders, each by more than any stated margin, and it's otherwise too close to tell if one is within that margin. Signs are counted likewise. A percentage is null where the mean size is within the margin. Agreement between methods doesn't show that they're right.", "quantities": [{"quantity": "the thermal resistivity that 1e20 defects per cm³ add at 300 K, in m K/kW", "methods_and_checks": ["Each value is from VASP's force constants in that method, our T-matrix for one defect, and phono3py's Boltzmann equation, with our own sum over the three lowest branches. HSE06 and PBEsol take part of their force constants from r²SCAN, so the three aren't independent. Scattering by free carriers is left out, and for dopants that give them the measured added resistivity is typically four times r²SCAN's. For other impurities r²SCAN's is typically off by a factor of 1.6, either way. Both missed our pass mark of 1.5. Defects nearly always lower the conductivity, so the tally of signs says little here."], "members": [{"member": "a charge of +3", "note": "In r²SCAN the guest has moved 1.3 Å off the site of the Hf that it replaces, so it isn't a plain substitution, and is more like an interstitial beside a vacancy.", "r²SCAN": 33.2, "HSE06": 34.2, "PBEsol": 31.5}, {"member": "a charge of −1", "note": "In r²SCAN the guest has moved 1.2 Å off the site of the Hf that it replaces, so it isn't a plain substitution, and is more like an interstitial beside a vacancy.", "r²SCAN": 24.8, "HSE06": 24.8, "PBEsol": 25.3}], "agreement": {"all methods": {"on_each_member's_sign": {"agree": 2, "disagree": 0}, "on_each_pair's_order": {"agree": 1, "disagree": 0}}, "HSE06 against r²SCAN": {"on_each_member's_sign": {"agree": 2, "disagree": 0}, "on_each_pair's_order": {"agree": 1, "disagree": 0}, "mean_difference": 0.5, "mean_absolute_difference_as_percent_of_the_mean_size": 1.7, "mean_absolute_difference_in_changes_between_members_as_percent_of_their_mean_size": 11.9}, "PBEsol against r²SCAN": {"on_each_member's_sign": {"agree": 2, "disagree": 0}, "on_each_pair's_order": {"agree": 1, "disagree": 0}, "mean_difference": -0.6, "mean_absolute_difference_as_percent_of_the_mean_size": 3.8, "mean_absolute_difference_in_changes_between_members_as_percent_of_their_mean_size": 26.2}}}, {"quantity": "the fall in the conductivity, as a mean over directions, at 300 K with 1e20 defects per cm³, in per cent", "methods_and_checks": ["Each value is from VASP's force constants in that method, our T-matrix for one defect, and phono3py's Boltzmann equation, with our own sum over the three lowest branches. HSE06 and PBEsol take part of their force constants from r²SCAN, so the three aren't independent. Scattering by free carriers is left out, and for dopants that give them the measured added resistivity is typically four times r²SCAN's. For other impurities r²SCAN's is typically off by a factor of 1.6, either way. Both missed our pass mark of 1.5. Defects nearly always lower the conductivity, so the tally of signs says little here."], "members": [{"member": "a charge of +3", "note": "In r²SCAN the guest has moved 1.3 Å off the site of the Hf that it replaces, so it isn't a plain substitution, and is more like an interstitial beside a vacancy.", "r²SCAN": 30.3, "HSE06": 30.9, "PBEsol": 29.4}, {"member": "a charge of −1", "note": "In r²SCAN the guest has moved 1.2 Å off the site of the Hf that it replaces, so it isn't a plain substitution, and is more like an interstitial beside a vacancy.", "r²SCAN": 24.5, "HSE06": 24.4, "PBEsol": 25.0}], "agreement": {"margin": 1.0, "all methods": {"on_each_member's_sign": {"agree": 2, "disagree": 0}, "on_each_pair's_order": {"agree": 1, "disagree": 0}}, "HSE06 against r²SCAN": {"on_each_member's_sign": {"agree": 2, "disagree": 0}, "on_each_pair's_order": {"agree": 1, "disagree": 0}, "mean_difference": 0.25, "mean_absolute_difference_as_percent_of_the_mean_size": 1.3, "mean_absolute_difference_in_changes_between_members_as_percent_of_their_mean_size": 12.1}, "PBEsol against r²SCAN": {"on_each_member's_sign": {"agree": 2, "disagree": 0}, "on_each_pair's_order": {"agree": 1, "disagree": 0}, "mean_difference": -0.2, "mean_absolute_difference_as_percent_of_the_mean_size": 2.6, "mean_absolute_difference_in_changes_between_members_as_percent_of_their_mean_size": 24.1}}}, {"quantity": "the guest's mean stiffness against being moved alone, as a change in per cent from that of the atom that it replaces", "methods_and_checks": ["Each value is from VASP's force constants in that method, our T-matrix for one defect, and phono3py's Boltzmann equation, with our own sum over the three lowest branches. HSE06 and PBEsol take part of their force constants from r²SCAN, so the three aren't independent. Scattering by free carriers is left out, and for dopants that give them the measured added resistivity is typically four times r²SCAN's. For other impurities r²SCAN's is typically off by a factor of 1.6, either way. Both missed our pass mark of 1.5."], "members": [{"member": "a charge of +3", "note": "In r²SCAN the guest has moved 1.3 Å off the site of the Hf that it replaces, so it isn't a plain substitution, and is more like an interstitial beside a vacancy.", "r²SCAN": 28.0, "HSE06": 30.0, "PBEsol": 22.0}, {"member": "a charge of −1", "note": "In r²SCAN the guest has moved 1.2 Å off the site of the Hf that it replaces, so it isn't a plain substitution, and is more like an interstitial beside a vacancy.", "r²SCAN": 48.0, "HSE06": 53.0, "PBEsol": 47.0}], "agreement": {"margin": 2.0, "all methods": {"on_each_member's_sign": {"agree": 2, "disagree": 0}, "on_each_pair's_order": {"agree": 1, "disagree": 0}}, "HSE06 against r²SCAN": {"on_each_member's_sign": {"agree": 2, "disagree": 0}, "on_each_pair's_order": {"agree": 1, "disagree": 0}, "mean_difference": 3.5, "mean_absolute_difference_as_percent_of_the_mean_size": 9.2, "mean_absolute_difference_in_changes_between_members_as_percent_of_their_mean_size": 15.0}, "PBEsol against r²SCAN": {"on_each_member's_sign": {"agree": 2, "disagree": 0}, "on_each_pair's_order": {"agree": 1, "disagree": 0}, "mean_difference": -3.5, "mean_absolute_difference_as_percent_of_the_mean_size": 9.2, "mean_absolute_difference_in_changes_between_members_as_percent_of_their_mean_size": 25.0}}}]}